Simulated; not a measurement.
{"formula": "PrRu4Sb12", "space_group": "Im-3", "property": "core-level binding energy in X-ray photoemission", "of": {"line": "Sb 3d5/2"}, "method": {"name": "HSE06 without the valence electrons' spin–orbit coupling, with a core electron lifted to the Fermi level on one atom in a supercell of 34 atoms, and the valence electrons relaxed (ΔSCF)", "program": "our DFT code", "known_error": "In our tests without moments, this calculation in HSE06 put 15 measured lines of elements past Ti too low by 0.4 to 2.8 eV, so only differences between one element's crystals should be set against measurements."}, "notes": ["The energies are the calculation's own, with no measured line to set their scale. In the supercell, our DFT code's search for a lower state of the electrons was off. Satellites, vibrations and surfaces are left out.", "The remaining notes are on the crystal's structure and ground state.", "Pr is calculated as trivalent, with its 4f electrons held in the core, so their moment and levels are left out. Its PAW file is pslibrary's, regenerated with an added f projector that was set by agreement with VASP.", "The ground state's values with spin–orbit coupling are our DFT code's without it, plus the changes that VASP finds in r²SCAN, since our DFT code can't add it with our PAW files that hold 4f electrons in the core."], "values": {"binding_energy_from_the_fermi_level_eV": 524.58, "counted_from": "the Fermi level"}, "structure": {"cell": {"a": 9.334}, "sites": [["Pr", "2a", 0, 0, 0], ["Ru", "8c", 0.25, 0.25, 0.25], ["Sb", "24g", 0, 0.1579, 0.341]], "relaxed_in": "r²SCAN", "starting_structure": "a calculated one from the Open Quantum Materials Database"}, "ground_state": {"method": "r²SCAN", "program": "our DFT code", "energy_above_hull_meV_per_atom": 0, "magnetic_order_without_4f_moments": "none"}, "notes_on_the_results": {"notes": ["The same calculation in plain r²SCAN gives 527.23 eV. Part of that difference is the core's own, and alike in all of the element's crystals."]}, "run_times": {"this_property": ["Our DFT code, HSE06 single point (17 atoms, 4×4×4 k-mesh): 2.1 min on 16 vCPUs (AMD EPYC).", "Our DFT code, HSE06 ΔSCF core-level binding energy from a ground state and a spin-polarised core-hole run (34 atoms, 32 k-points): 32 min on 32 vCPUs (AMD EPYC).", "Our DFT code, r²SCAN single point (17 atoms, 4×4×4 k-mesh): 16 s on 4 vCPUs (Intel Xeon).", "Our DFT code, r²SCAN ΔSCF core-level binding energy from a ground state and a spin-polarised core-hole run (34 atoms, 32 k-points): 3.9 min on 16 vCPUs (Intel Xeon).", "Together these used 19 vCPU-hours."]}}